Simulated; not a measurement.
{"formula": "Na2FeF6", "space_group": "I4/mmm", "property": "electric field gradients and quadrupole couplings", "method": {"name": "r²SCAN+U (U = 2.5 eV on Fe)", "program": "dft", "known_error": "In our tests on 74 crystals, none a known magnet or with a U, 83 quadrupole couplings lay typically 10% from the measured ones, but small ones can be far off, and in four salts with nearly degenerate d orbitals Fe's Mössbauer splittings were mostly 1.6 to 3 times too large."}, "notes": ["The gradients are for atoms at rest. Vzz is the tensor's principal value of largest size. A coupling is the size of eQVzz/h, for the isotope's tabulated quadrupole moment Q (Stone, IAEA, INDC(NDS)-0833, 2021). A site's number counts its element's sites in the structure's order.", "The gradients are those of the magnetic state, whose order, uneven filling of the orbitals or slight distortion can give a site a gradient or an asymmetry that the structure's symmetry forbids. Where it makes a site's atoms differ, the largest is given. An NQR line leaves out the hyperfine field of that order, which would split it.", "The remaining notes are on the crystal's structure and ground state.", "In our tests on five chlorides and bromides, the gap in r²SCAN with a U was up to 1.5 eV too narrow. We have tested no fluoride, whose gap may be several eV too narrow.", "r²SCAN+U can choose the wrong magnetic order, or give one to a crystal that really has none."], "caution": "The crystal's structure or ground state is in some doubt; see the notes after the results.", "values": {"sites": {"Na": {"Vzz_1e21_V_per_m2": -0.058, "asymmetry": 0.0, "Vzz_axis": "along c", "isotope": "23Na", "quadrupole_coupling_size_MHz": 0.147, "highest_NQR_line_MHz": 0.073}, "Fe": {"Vzz_1e21_V_per_m2": 7.2, "asymmetry": 0.0}, "F1": {"Vzz_1e21_V_per_m2": 16.4, "asymmetry": 0.0}, "F2": {"Vzz_1e21_V_per_m2": 8.24, "asymmetry": 0.18}}}, "structure": {"cell": {"a": 5.617, "c": 7.061}, "sites": [["Na", "4d", 0, 0.5, 0.25], ["Fe", "2a", 0, 0, 0], ["F", "4e", 0, 0, 0.2477], ["F", "8h", 0.2355, 0.2355, 0]], "relaxed_in": "r²SCAN+U (U = 2.5 eV on Fe)", "starting_structure": "a calculated one from the Open Quantum Materials Database"}, "ground_state": {"method": "r²SCAN+U", "program": "dft", "energy_above_hull_meV_per_atom": 81, "magnetic_order": "ferromagnetic", "kind_of_order_is_decided_in_this_method": false}, "notes_on_the_results": {"notes": ["The remaining notes are on the crystal's structure and ground state.", "Another structure of this formula, one built by analogy with a form of Li₂FeF₆, in space group C2, lies 79 meV per atom below the crystal.", "The magnetic order is undecided, since the lowest states are too close to rank with confidence.", "The gap depends on the order: in r²SCAN+U and on the same k-points, another state, with opposed spins and no net moment, has a gap that is 0.46 eV wider.", "The electrons with a U may settle in several states, and this is the lowest that a search found in this cell."]}, "run_times": {"this_property": ["r²SCAN+U single point with electric field gradients (9 atoms, 8×8×8 k-mesh, spin-polarised): 39 s on 4 vCPUs (Intel Xeon)."]}}